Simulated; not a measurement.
{"step": "cyclo[CH(SiI)CHCHCHCH]* → (Cp)* + SiI*", "abbreviations": {"Cp": "cyclopentadienyl, C5H5"}, "face": "ZrSi₂(021)", "about": "Part of a network of reactions for the thermal atomic layer deposition of ZrSi2 on itself. The slab was cut from the crystal at rev-vdW-DF2's lattice (a = 3.698, b = 14.789, c = 3.674 Å), and is 8.9 Å thick, with its lowest 56% of atoms held and Si outermost. In rev-vdW-DF2 it had the lowest surface energy, by only 2.8%, of 36 endings of 9 low-index faces that aren't polar, each in its smallest cell, at chemical potentials midway between those of the film's equilibria with its two neighbouring solids. In rev-vdW-DF2's tests of this slab with Cl, CO and an adatom, a finer k-mesh than the energies' moved an energy of adsorption by up to 0.02 eV (1.3%), a wider cell (where the site was the same) by 0.03 eV (2.3%), and more held layers by 0.10 eV (7.1%), where the percentages are of those energies' mean size. By rev-vdW-DF2's static energies this ending would take up more Si even at the film's Si-poor limit, so a lone fragment here binds to a face that would probably be partly covered.", "method": "Plane-wave PAW DFT in our DFT code. rev-vdW-DF2 made the structures and vibrations, from starts that learned potentials proposed, and r²SCAN+rVV10, optB88-vdW and RPBE are single points on those structures. optB88-vdW is close kin to rev-vdW-DF2, so their agreement shows little, and RPBE has no dispersion, so it binds large fragments too weakly. A star marks what is adsorbed. Each fragment is alone in its cell on a clean face, where a film that grows is crowded and rough. Energies are electronic, with no zero-point energy unless they say so. The slab is Zr18Si36, with its lowest 30 atoms held, in a cell of 0.92 nm² by 25 Å, with a dipole correction. Its k-mesh is 2×2 shifted for structures and 3×3 for energies, which are extrapolated from a Gaussian smearing of 0.2 eV. Each energy had a search for lower electronic states. rev-vdW-DF2's also tested for a magnet, and the other methods have spin only where it found one. Wavenumbers are with the slab held still, so by the reduced mass the stretch of a bond to one of its atoms is too low, by up to about half where that atom is much the lighter. Reactants and products are each at their lowest found, and apart, from runs that aren't among those timed here. Atoms count as bonded within 1.22 times the sum of their covalent radii plus 0.1 Å, and hollows of different stacking aren't told apart.", "search": "The learned potential PET-MAD began 18 scans and 40 guesses with the bonds half made, and refined the lowest, which it also tried at 24 other places. Another learned potential climbed from 32 copies of the lowest tops. DFT tried 4 of the lowest paths, and a lower one may exist. Moves between sites and conformers are taken to be faster than the step. One calculator jumped between all these structures, which is the likely cause of any warning on its trajectory's energy.", "known_errors": ["Against 15 barriers of small molecules on Ru, Rh, Ir and NiAl, derived from measurements (three are those of functionals that match molecular beams, one of them RPBE), the mean absolute error was 0.41 eV (46% of the mean size) in rev-vdW-DF2, 0.50 (55%) in r²SCAN+rVV10, 0.35 (39%) in optB88-vdW and 0.16 (18%) in RPBE. On average rev-vdW-DF2 put the 7 from the gas 0.56 eV (77%) too low, the 5 splittings on the surface 0.29 eV (31%) too low and the 3 recombinations 0.28 eV (22%) too high. In rev-vdW-DF2, 29 differences between them of over 0.2 eV (0.87 on average) were 58% off, and 86% had the right sign. So rev-vdW-DF2 missed our pass mark (0.2 eV and 25%, with differences under 50% off and 85% right in sign). RPBE met it. Trends between faces are barely tested. No measured case had a halogen, a precursor or a large ligand, or was on Mo or a silicide.", "A random 162 steps were searched again on PET-MAD alone, about three times as hard and from another seed. In rev-vdW-DF2 its top was over 0.1 eV lower (about 14% of a typical barrier) in 24, and that much higher in 11. Only 10 of the lower ones were converged saddles that lead to the products, and those were at most 0.5 eV lower.", "As a test of the program alone, VASP made r²SCAN+rVV10 single points on the same structures for 1099 steps of smaller fragments without spin. Its barriers differed from our DFT code's by a mean 0.004 eV (0.6% of their mean size), and by at most 0.03."], "outcome": "The top is a saddle that was converged on DFT's forces, with a negative curvature along its mode. DFT relaxations from its two sides gave the structures before and after it. Those could stop at 0.05 eV/Å, so either may be a shelf and no true minimum.", "top_above_the_reactants_eV": {"rev-vdW-DF2": 0.27, "r²SCAN+rVV10": 0.37, "optB88-vdW": 0.24, "RPBE": 0.24, "range": "0.13 eV, 46% of their mean size (0.13 eV without RPBE)"}, "reaction_energy_eV": {"rev-vdW-DF2": -0.56, "r²SCAN+rVV10": -0.55, "optB88-vdW": -0.53, "RPBE": -0.7, "range": "0.17 eV, 29% of their mean size (0.03 eV without RPBE)", "signs": "agree"}, "rates": {"about": "By transition-state theory, at kT/h over the highest in free energy of the top and the two sides, with no tunnelling, diffusion or count of equivalent paths. Where two fragments meet, a constant is per site, and is to be multiplied by both coverages. The adsorbate's atoms vibrate harmonically on a rigid slab, with imaginary modes and those under 50 cm⁻¹ raised to that, which understates the entropy of what is loosely bound.", "°C": [200, 300, 400], "forward": {"rev-vdW-DF2_zero_point_change_to_the_top_eV": -0.04, "rev-vdW-DF2_prefactor_over_the_top_at_300_°C_per_s": "5.5e+13", "log10_rate_constant_per_s": {"rev-vdW-DF2": [11.3, 11.8, 12.1], "r²SCAN+rVV10": [10.2, 10.8, 11.3], "optB88-vdW": [11.6, 12.0, 12.3], "RPBE": [11.5, 12.0, 12.3], "range": [1.4, 1.2, 1.0], "range_without_RPBE": [1.4, 1.2, 1.0]}}, "backward": {"rev-vdW-DF2_zero_point_change_to_the_top_eV": -0.04, "rev-vdW-DF2_prefactor_over_the_top_at_300_°C_per_s": "4.5e+12", "log10_rate_constant_per_s": {"rev-vdW-DF2": [4.3, 5.8, 6.8], "r²SCAN+rVV10": [3.2, 4.9, 6.1], "optB88-vdW": [4.8, 6.2, 7.2], "RPBE": [3.0, 4.7, 5.9], "range": [1.8, 1.5, 1.3], "range_without_RPBE": [1.6, 1.3, 1.1]}}}, "in_rev-vdW-DF2": {"apart": {"cyclo[CH(SiI)CHCHCHCH]*": "Si to 2 Si and 1 Zr; C to 1 Si (×2)", "(Cp)*": "C to 1 Si; C to 1 Zr", "SiI*": "Si to 3 Si and 2 Zr"}, "along_the_path": {"before": {"eV_against_the_top_on_the_structures_mesh": -0.08, "parting_Si2–C3_Å": 2.01, "bonded": "Si to 1 Si and 1 Zr; C to 1 Zr; C to 1 Si"}, "top": {"eV_against_the_top_on_the_structures_mesh": 0.0, "parting_Si2–C3_Å": 2.31, "bonded": "Si to 2 Si and 1 Zr; C to 1 Zr; C to 1 Si"}, "after": {"eV_against_the_top_on_the_structures_mesh": -0.57, "parting_Si2–C3_Å": 3.71, "bonded": "Si to 2 Si and 2 Zr; C to 1 Zr; C to 1 Si"}}, "at_the_top": {"bonds_to_the_slab_Å": {"Si2–Si(s)": [2.33, 2.77], "Si2–Zr(s)": [2.69], "C9–Zr(s)": [2.83], "C11–Si(s)": [2.01]}, "own_bonds_Å": {"I1–Si2": 2.53, "Si2–C3": 2.31, "C3–C5": 1.42, "C5–C7": 1.41, "C7–C9": 1.39, "C3–C11": 1.49, "C9–C11": 1.48}, "bader_charge_e": -0.69, "bader_charges_e": {"I1": -0.44, "Si2": 0.41, "C3": -0.21, "C5": -0.03, "C7": -0.02, "C9": -0.17, "C11": -0.49}, "work_function_eV": {"clean": 4.95, "with_it": 4.34}, "d_band_centre_of_the_bonded_atoms_when_clean_eV": 1.3, "largest_move_of_a_slab_atom_Å": 0.2, "wavenumbers_cm-1": "171i 25 36 62 77 93 114 147 234 247 269 371 543 610 729 768 772 818 843 886 892 937 969 1038 1056 1067 1205 1247 1334 1376 1434 2970 2990 3049 3116 3135", "structure_Å": "I1 0.00 0.00 3.08; Si2 0.24 1.54 1.09; C3 0.39 3.51 2.30; H4 1.19 3.03 2.87; C5 -0.94 3.62 2.78; H6 -1.42 2.89 3.43; C7 -1.54 4.79 2.27; H8 -2.57 5.09 2.45; C9 -0.60 5.50 1.54; H10 -0.67 6.56 1.26; C11 0.66 4.73 1.49; H12 1.59 5.27 1.73; Zr(s) 1.33 1.85 -1.36; Si(s) -1.53 1.46 -0.43; Si(s) 1.69 -0.55 0.01; Zr(s) -1.62 6.04 -1.04; Si(s) 0.74 4.47 -0.50"}}, "run_times": ["a search for a fragment's poses with the learned potential PET-MAD (66 atoms): 812 s on 16 vCPUs (Intel Xeon).", "a search for a step's saddles with the learned potential PET-MAD (66 atoms): 971 s on 16 vCPUs (Intel Xeon).", "rev-vdW-DF2 search for a saddle and its ends in our DFT code, with the learned potential PET-MAD choosing the steps, 2 runs (66 atoms): 665 to 790 s each on 16 vCPUs (Intel Xeon).", "rev-vdW-DF2 relaxation of a slab in our DFT code (54 atoms): 18 s on 16 vCPUs (AMD EPYC).", "rev-vdW-DF2 single point on a slab in our DFT code, with a search for lower electronic states, 3 runs (54 to 66 atoms): 11 to 231 s each on 16 vCPUs (AMD EPYC, Intel Xeon).", "r²SCAN+rVV10 single point on a slab in our DFT code, with a search for lower electronic states, 2 runs (54 to 66 atoms): 96 to 105 s each on 16 vCPUs (AMD EPYC, Intel Xeon).", "optB88-vdW single point on a slab in our DFT code, with a search for lower electronic states, 2 runs (54 to 66 atoms): 28 to 50 s each on 16 vCPUs (AMD EPYC, Intel Xeon).", "RPBE single point on a slab in our DFT code, with a search for lower electronic states, 2 runs (54 to 66 atoms): 16 to 32 s each on 16 vCPUs (AMD EPYC, Intel Xeon).", "searches for saddles and their ends with a learned potential, and not DFT (66 atoms): 33 s on one shared H100.", "rev-vdW-DF2 force constants of an adsorbate by finite differences in our DFT code, 2 runs (66 atoms): 507 to 575 s each on 16 vCPUs (Intel Xeon)."]}